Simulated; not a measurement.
{"formula": "CdTeF6", "space_group": "R-3", "property": "electric field gradients and quadrupole couplings", "method": {"name": "r²SCAN", "program": "dft", "known_error": "In our tests on 74 crystals, 83 quadrupole couplings of various elements lay typically 10% from the measured ones, and within 25% four times in five, though small ones can be far off."}, "notes": ["The gradients are for atoms at rest. Vzz is the tensor's principal value of largest size.", "Spin–orbit coupling is left out, which can move the gradients at and beside Te. In our tests it moved some heavy elements' by next to nothing, and Bi's in Bi₂Se₃ by over half.", "The remaining notes are on the crystal's structure and ground state.", "The gap of a halide in r²SCAN is typically 25 to 35% too narrow, by our tests."], "values": {"sites": {"Cd": {"Vzz_1e21_V_per_m2": -2.12, "asymmetry": 0.0, "Vzz_axis": "along c"}, "Te": {"Vzz_1e21_V_per_m2": -1.37, "asymmetry": 0.0}, "F": {"Vzz_1e21_V_per_m2": 11.5, "asymmetry": 0.21}}}, "structure": {"cell": {"a": 5.421, "c": 15.376}, "sites": [["Cd", "3a", 0, 0, 0], ["Te", "3b", 0, 0, 0.5], ["F", "18f", 0.0121, 0.3694, 0.2462]], "relaxed_in": "r²SCAN", "starting_structure": "a calculated one, made by putting other elements into a structure from the Materials Project or the Crystallography Open Database and relaxing it with the learned potential PET-OMat"}, "ground_state": {"method": "r²SCAN", "program": "dft", "energy_above_hull_meV_per_atom": 107, "magnetic_order": "none"}, "run_times": {"this_property": ["r²SCAN single point with electric field gradients (8 atoms, 7×7×7 k-mesh): 13 s on 4 vCPUs (Intel Xeon)."]}}